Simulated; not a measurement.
{"formula": "LiGd2IrO6", "space_group": "P2_1/c", "property": "Mössbauer parameters", "of": {"nucleus": "155Gd"}, "method": {"name": "r²SCAN", "program": "dft", "known_error": "In our tests its isomer shifts missed 17 measured ones by 0.02 mm/s on average, of a range of 0.7."}, "notes": ["The parameters are for atoms at rest. Velocities are for the γ ray of 86.5 keV. The coupling is eQVzz, for the ground level's tabulated quadrupole moment Q of +1270 mb (Stone, IAEA, INDC(NDS)-0833, 2021).", "The isomer shift is against a source in SmPd₃, from the density at the nucleus by a straight line that is fitted to the measured shifts of 17 sites. Thirteen of those sites are in closely related silicides, and none is in an oxide. In our tests on three metals, Vzz was 0.4 to 1.6 times the measured one.", "Spin–orbit coupling is left out, which can move the gradients at and beside Gd and Ir. In our tests it moved some heavy elements' by next to nothing, and Bi's in Bi₂Se₃ by over half.", "The gradients are those of the magnetic state, whose order, uneven filling of the orbitals or slight distortion can give a site a gradient or an asymmetry that the structure's symmetry forbids.", "The remaining notes are on the crystal's structure and ground state.", "The ground state's two gaps alone don't show whether spin–orbit coupling has inverted the bands.", "Without a U, r²SCAN can turn an insulating oxide or halide with moments into a metal.", "The magnetic orders were compared without spin–orbit coupling, which is strong on Ir, and can change which is lowest.", "r²SCAN can give a metal moments that are too large, or that the real one lacks, and can choose the wrong order."], "caution": "The crystal's structure or ground state is in some doubt; see the notes after the results.", "values": {"sites": {"Gd": {"isomer_shift_mm_per_s": 0.54, "quadrupole_coupling_mm_per_s": -6.24, "Vzz_1e21_V_per_m2": -14.2, "asymmetry": 0.44, "Vzz_axis": "towards a neighbouring O"}}}, "structure": {"cell": {"a": 5.305, "b": 5.711, "c": 9.162, "beta": 123.47}, "sites": [["Li", "2a", 0, 0, 0], ["Gd", "4e", 0.2254, 0.0782, 0.7447], ["Ir", "2d", 0.5, 0, 0.5], ["O", "4e", 0.139, 0.1847, 0.4464], ["O", "4e", 0.2747, 0.7114, 0.4437], ["O", "4e", 0.3595, 0.0372, 0.2504]], "relaxed_in": "r²SCAN", "starting_structure": "a guess, made by putting other elements into another crystal's structure, and relaxing or resizing it with learned potentials"}, "ground_state": {"method": "r²SCAN", "program": "dft", "energy_above_hull_meV_per_atom": 0, "magnetic_order": "ferrimagnetic", "kind_of_order_is_decided_in_this_method": false}, "notes_on_the_results": {"notes": ["No hyperfine field is given, since in our tests at Eu and Gd its contact part was 3 to 8 times the whole measured field.", "The remaining notes are on the crystal's structure and ground state.", "The magnetic order is undecided, since the lowest states are too close to rank with confidence.", "The gap depends on the order: in r²SCAN and on the same k-points, another state, with opposed spins and no net moment, has a gap of 0.26 eV.", "By the formula's charges, its Ir has four 5d electrons, and in an octahedron spin–orbit coupling usually leaves such an ion with no moment (J = 0). So the real crystal may well have no moments on Ir, and no order of them. In our tests K₂OsBr₆ and Ba₂YIrO₆ kept their moments even with the coupling, though both are really non-magnetic (Warzanowski et al., doi:10.1103/PhysRevB.108.125120, 2023; and Hammerath et al., arXiv:1707.06027, 2017)."]}, "run_times": {"this_property": ["r²SCAN single point with electric field gradients, 2 runs (20 atoms, spin-polarised): 1.9 min (420 k-points) and 2.9 min (840 k-points) on 16 vCPUs (AMD EPYC)."]}}